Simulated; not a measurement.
{"step": "Si3H8* → SiH3SiHSiH3* + H*", "covered_by": "Cl*, 7 in the cell, or 7.2 a nm²", "face": "CsCl-type RuSi(110)", "about": "Part of a network of reactions for the thermal atomic layer deposition of RuSi on itself. The slab was cut from the crystal at rev-vdW-DF2's lattice (a = 2.931 Å), and is 6.3 Å thick, with its lowest 50% of atoms held and Ru and Si outermost. In rev-vdW-DF2 it had the lowest surface energy of 8 endings of 5 low-index faces that aren't polar, each in its smallest cell, at chemical potentials midway between those of the film's equilibria with its two neighbouring solids. In rev-vdW-DF2's tests of this slab with Cl, CO and an adatom, a finer k-mesh than the energies' moved an energy of adsorption by up to 0.03 eV (1.5%), a wider cell (where the site was the same) by 0.02 eV (1.1%), and more held layers by 0.04 eV (2.2%), where the percentages are of those energies' mean size. The film is taken to be this form of the crystal, though it may grow in another, or be amorphous.", "method": "Plane-wave PAW DFT in our DFT code. rev-vdW-DF2 made the structures and vibrations, from starts that learned potentials proposed, and r²SCAN+rVV10, optB88-vdW and RPBE are single points on those structures. optB88-vdW is close kin to rev-vdW-DF2, so their agreement shows little. RPBE has no dispersion, so it binds large fragments too weakly, to the slab and to each other. A star marks what is adsorbed. Energies are electronic, with no zero-point energy unless they say so. PET-MAD ran with D3 dispersion. The slab is Ru32Si32, with its lowest 32 atoms held, in a cell of 0.97 nm² by 25 Å, with a dipole correction. Its k-mesh is 2×2 shifted for structures and 3×3 for energies, which are extrapolated from a Gaussian smearing of 0.2 eV. Each energy had a search for lower electronic states. rev-vdW-DF2's also tested for a magnet, and the other methods have spin only where it found one. In a bond or a structure the slab's atoms are marked (s) and the layer's (l), and z is from the slab's highest atom under the layer alone. Atoms count as bonded within 1.22 times the sum of their covalent radii plus 0.1 Å, and hollows of different stacking aren't told apart. Wavenumbers are with the slab held still, so by the reduced mass the stretch of a bond to one of its atoms is too low, by up to about half where that atom is much the lighter. The layer is held still too, so the stretch of a heavy atom's bond to one of its light atoms can be several times too low. The layer's copies are spectators, and whatever the equation names is added to them. Every structure has that same count, which stay whole on the slab but are arranged anew, and its energy is taken against the layer alone, as its own search arranged it, which needn't be the lowest way. What is added can squeeze the spectators into the rest of a small cell, which can cost more than on a wide face at this coverage. Only a metal atom that is added, bare or in a complex, may bond to spectators, and not if one of its ligands is their like. Any other bond to one counts as another species, and so as another step. Whether such a layer would form, or last at a process's temperature, isn't tested here. Each reactant and product is at its lowest found, in a cell of its own with the whole layer. But Si3H8* was sought by landing the free molecule, so a lower form may lie behind a barrier. A path may pass through such a form, and the values still count from the given one.", "the_layer_alone_in_rev-vdW-DF2": {"copies_by_their_bonds": {"Cl to 1 Ru and 1 Si": 4, "Cl to 1 Ru": 1, "Cl to 2 Ru and 1 Si": 1, "Cl to 1 Si": 1}}, "search": "The learned potential PET-MAD began 18 scans and 40 guesses with the bonds half made, tried tops in 64 further arrangements of the spectators, and refined the lowest. A further search put DFT's top on the clean face among the spectators. DFT tried only the lowest few paths, and a lower one may exist. Moves between sites, of the spectators too, are taken to be faster than the step.", "known_errors": ["Against 15 barriers of small molecules on Ru, Rh, Ir and NiAl, derived from measurements (three are those of functionals that match molecular beams, one of them RPBE), the mean absolute error was 0.41 eV (46% of the mean size) in rev-vdW-DF2, 0.50 (55%) in r²SCAN+rVV10, 0.35 (39%) in optB88-vdW and 0.16 (18%) in RPBE. On average rev-vdW-DF2 put the 7 from the gas 0.56 eV (77%) too low, the 5 splittings on the surface 0.29 eV (31%) too low and the 3 recombinations 0.28 eV (22%) too high. In rev-vdW-DF2, 29 differences between them of over 0.2 eV (0.87 on average) were 58% off, and 86% had the right sign. So rev-vdW-DF2 missed our pass mark (0.2 eV and 25%, with differences under 50% off and 85% right in sign). RPBE met it. Trends between faces are barely tested. No measured case had a halogen, a precursor or a large ligand, or was on Mo or a silicide.", "That check is of clean faces. Among spectators only two values were checked, water's binding among O on Ru and CO's barrier to burning among O on Rh (with 0.44 of a layer, against the measured 0.5), and the mean absolute error was 0.18 eV (20% of the mean size) in rev-vdW-DF2, 0.33 (37%) in r²SCAN+rVV10, 0.18 (21%) in optB88-vdW and 0.27 (30%) in RPBE. These are too few for a pass.", "A lower arrangement may exist. A fragment that is no step's reactant has seldom had such a start.", "Of 161 random states and tops on covered faces, a search twice as long from another seed found one lower by over 0.1 eV for 29 (18%), by 1.12 eV at most, and only a higher one for 25. It found one for 1 of the 2 that had none.", "In 14 random cases with no spin in the narrower cells, VASP's r²SCAN+rVV10 gave the saddles' heights over their two ends within 0.008 eV of this program's on average (1.0% of their mean size), and 0.04 eV at worst."], "outcome": "The top is a saddle that was converged on DFT's forces, with a negative curvature along its mode. DFT relaxations from its two sides gave the structures before and after it. Those could stop at 0.05 eV/Å, so either may be a shelf and no true minimum.", "top_above_the_reactants_eV": {"covered": {"rev-vdW-DF2": 0.96, "r²SCAN+rVV10": 1.07, "optB88-vdW": 0.91, "RPBE": 1.19, "range": "0.28 eV, 27% of their mean size (0.16 eV without RPBE)"}, "clean": {"rev-vdW-DF2": 0.67, "r²SCAN+rVV10": 0.69, "optB88-vdW": 0.6, "RPBE": 0.7}}, "top_above_the_free_molecule_eV": {"covered": {"rev-vdW-DF2": -1.24, "r²SCAN+rVV10": -1.16, "optB88-vdW": -1.21, "RPBE": 0.78, "range": "2.02 eV, 184% of their mean size (0.08 eV without RPBE)", "signs": "differ, but only by RPBE's"}, "clean": {"rev-vdW-DF2": -3.2, "r²SCAN+rVV10": -3.55, "optB88-vdW": -2.88, "RPBE": -1.65}}, "top_above_the_products_eV": {"covered": {"rev-vdW-DF2": 0.73, "r²SCAN+rVV10": 0.87, "optB88-vdW": 0.7, "RPBE": 0.89, "range": "0.19 eV, 24% of their mean size (0.17 eV without RPBE)"}, "clean": {"rev-vdW-DF2": 0.32, "r²SCAN+rVV10": 0.37, "optB88-vdW": 0.11, "RPBE": 0.31}}, "reaction_energy_eV": {"covered": {"rev-vdW-DF2": 0.22, "r²SCAN+rVV10": 0.2, "optB88-vdW": 0.21, "RPBE": 0.3, "range": "0.10 eV, 43% of their mean size (0.02 eV without RPBE)", "signs": "agree"}}, "rise_of_the_top_from_the_clean_face_eV": {"rev-vdW-DF2": 1.95, "r²SCAN+rVV10": 2.39, "optB88-vdW": 1.67, "RPBE": 2.44, "range": "0.77 eV, 36% of their mean size (0.72 eV without RPBE)", "signs": "agree"}, "rates": {"about": "By transition-state theory, at kT/h over the highest in free energy of the top and the two sides, with no tunnelling, diffusion or count of equivalent paths. Where two fragments meet, a constant is per site, and is to be multiplied by both coverages. The adsorbate's atoms vibrate harmonically on a rigid slab, with imaginary modes and those under 50 cm⁻¹ raised to that, which understates the entropy of what is loosely bound. They leave out the layer's own vibrations and the entropy of its arrangements.", "°C": [200, 300, 400], "forward": {"rev-vdW-DF2_zero_point_change_to_the_top_eV": 0.0, "rev-vdW-DF2_prefactor_over_the_top_at_300_°C_per_s": "1.2e+13", "log10_rate_constant_per_s": {"rev-vdW-DF2": [2.8, 4.6, 5.9], "r²SCAN+rVV10": [1.6, 3.7, 5.1], "optB88-vdW": [3.3, 5.1, 6.3], "RPBE": [0.3, 2.6, 4.2], "range": [3.0, 2.5, 2.1], "range_without_RPBE": [1.7, 1.4, 1.2]}}, "backward": {"rev-vdW-DF2_zero_point_change_to_the_top_eV": 0.01, "rev-vdW-DF2_prefactor_over_the_top_at_300_°C_per_s": "1.1e+13", "log10_rate_constant_per_s": {"rev-vdW-DF2": [5.0, 6.5, 7.5], "r²SCAN+rVV10": [3.6, 5.3, 6.4], "optB88-vdW": [5.4, 6.8, 7.7], "RPBE": [3.4, 5.1, 6.3], "range": [2.0, 1.7, 1.4], "range_without_RPBE": [1.8, 1.5, 1.3]}}, "from_the_gas": {"about": "Of an ideal gas that is trapped at every collision, and then either leaves or takes this step, on 15 sites a nm². It assumes a free way to where the path begins, which may be a ready hole in the layer, so the real chance may be orders of magnitude lower.", "collisions_per_site_and_s_at_10_Pa": [8400.0, 7600.0, 7000.0], "log10_chance_per_collision_if_the_way_in_is_free": {"rev-vdW-DF2": [0.0, 0.0, 0.0], "r²SCAN+rVV10": [0.0, 0.0, 0.0], "optB88-vdW": [0.0, 0.0, 0.0], "RPBE": [-14.9, -13.4, -12.2], "range": [14.9, 13.4, 12.2], "range_without_RPBE": [0.0, 0.0, 0.0]}}}, "in_rev-vdW-DF2": {"apart": {"Si3H8*": "Si to 2 Ru and 1 Si (×2); H to 1 Ru (×4)", "H*": "H to 1 Ru and 1 Si", "SiH3SiHSiH3*": "Si to 2 Ru and 1 Si (×2); H to 1 Ru (×3)"}, "along_the_path": {"before": {"eV_against_the_top_on_the_structures_mesh": -0.5, "parting_Si5–H6_Å": 1.67, "bonded": "Si to 2 Ru and 1 Si; H to 1 Ru (×2); Si to 2 Ru"}, "top": {"eV_against_the_top_on_the_structures_mesh": 0.0, "parting_Si5–H6_Å": 2.53, "bonded": "Si to 2 Ru and 1 Si; H to 1 Ru (×2); Si to 2 Ru"}, "after": {"eV_against_the_top_on_the_structures_mesh": -0.03, "parting_Si5–H6_Å": 2.81, "bonded": "Si to 2 Ru and 1 Si; H to 2 Ru and 1 Si; Si to 2 Ru; H to 1 Ru"}}, "at_the_top": {"bonds_to_the_slab_Å": {"Si5–Ru(s)": [2.44, 2.49], "Si5–Si(s)": [2.75], "H6–Ru(s)": [1.7], "Si8–Ru(s)": [2.4, 2.65], "H9–Ru(s)": [1.7]}, "own_bonds_Å": {"Si1–H2": 1.5, "Si1–H3": 1.49, "Si1–H4": 1.49, "Si1–Si5": 2.37, "Si5–H7": 1.51, "Si5–Si8": 2.87, "Si8–H9": 1.72, "Si8–H10": 1.49, "Si8–H11": 1.49}, "bader_charge_e": 0.46, "bader_charges_e": {"Si1": 2.07, "Si5": 0.85, "Si8": 1.88}, "work_function_eV": {"the_layer_alone": 5.92, "with_it": 5.59}, "wavenumbers_cm-1": "426i 72 83 149 168 182 193 223 242 307 436 438 479 508 533 557 639 661 675 753 836 901 909 947 1136 1621 1668 2072 2138 2154 2180 2193 2195", "to_the_nearest_spectators_Å": ["H9–Cl(l) 2.72", "Si1–Cl(l) 3.45", "Si8–Cl(l) 3.48"], "structure_Å": "Si1 0.00 0.00 3.56; H2 0.12 -1.24 4.39; H3 -1.33 0.63 3.77; H4 1.10 0.94 3.94; Si5 0.63 -0.69 1.39; H6 2.14 1.14 0.53; H7 1.89 -1.38 1.83; Si8 -1.31 -2.80 1.53; H9 -2.31 -4.16 1.17; H10 -2.33 -2.11 2.35; H11 -0.44 -3.55 2.47; Si(s) 2.13 -1.70 -0.68; Ru(s) 1.04 0.59 -0.64; Ru(s) -0.43 -1.90 -0.52; Ru(s) -2.32 -4.16 -0.52; Cl(l) -4.37 -5.82 1.80; Cl(l) -0.71 2.68 1.51; Cl(l) -2.81 0.33 1.50"}}, "doubts": ["The barrier to getting through the layer from the gas has no estimate here, and may be what limits this step.", "Some of these results are doubtful; see the notes after them."], "notes_on_the_results": {"doubts": ["Si3H8*, with the layer, moves an atom of the slab by about 0.78 Å, so it doesn't simply lie on the face as that was cut.", "On PET-MAD 13 of 112 starts of Si3H8* broke up, so it may split where it reaches the slab, as most of those starts put it in a ready hole in the layer. Its state is only the lowest that stayed whole.", "On PET-MAD 82 of 112 starts of Si3H8* on the clean face broke up, so it may split as it lands. Its state is only the lowest that stayed whole.", "SiH3SiHSiH3*, with the layer, moves an atom of the slab by about 0.82 Å, so it doesn't simply lie on the face as that was cut.", "In rev-vdW-DF2 2 of 6 starts of SiH3SiHSiH3* didn't stay as they were. The lowest of those became SiH3SiH* + SiH3*, 1.25 eV below the given state, which may be short-lived.", "In rev-vdW-DF2 1 of 6 starts of SiH3SiHSiH3* on the clean face didn't stay as they were. The lowest of those became SiH3SiHSiH2* + H*, 0.81 eV above the given state, which may be short-lived.", "The top, with the layer, moves an atom of the slab by about 0.89 Å, so it doesn't simply lie on the face as that was cut.", "The clean face's top moves an atom of the slab by 0.78 Å, so it doesn't simply lie on the face as that was cut."]}, "run_times": ["a search for a fragment's layers with the learned potential PET-MAD (80 atoms): 1,948 s on 16 vCPUs (AMD EPYC).", "anneals by molecular dynamics, and relaxations with a learned potential, and not DFT (71 atoms): 162 s on one shared H100.", "relaxations with a learned potential, and not DFT (71 atoms): 2 s on one shared H100.", "rev-vdW-DF2 relaxation of a slab in our DFT code, 5 runs (71 atoms): 51 to 377 s each on 16 vCPUs (AMD EPYC, Intel Xeon).", "rev-vdW-DF2 single point on a slab in our DFT code, with a search for lower electronic states, 4 runs (71 to 82 atoms): 20 to 673 s each on 16 vCPUs (AMD EPYC, Intel Xeon).", "a search for a fragment's poses with the learned potential PET-MAD (75 atoms): 944 s on 16 vCPUs (AMD EPYC).", "a search for a step's saddles with the learned potential PET-MAD, 3 runs (75 to 82 atoms): 781 to 2,738 s each on 16 vCPUs (AMD EPYC, Intel Xeon).", "a search for a fragment's poses among spectators with the learned potential PET-MAD (82 atoms): 1,217 s on 16 vCPUs (Intel Xeon).", "rev-vdW-DF2 search for a saddle and its ends in our DFT code, with the learned potential PET-MAD choosing the steps (82 atoms): 5,294 s on 16 vCPUs (Intel Xeon).", "r²SCAN+rVV10 single point on a slab in our DFT code, with a search for lower electronic states, 2 runs (71 to 82 atoms): 83 to 242 s each on 16 vCPUs (AMD EPYC, Intel Xeon).", "optB88-vdW single point on a slab in our DFT code, with a search for lower electronic states, 2 runs (71 to 82 atoms): 33 to 67 s each on 16 vCPUs (AMD EPYC, Intel Xeon).", "RPBE single point on a slab in our DFT code, with a search for lower electronic states, 2 runs (71 to 82 atoms): 23 to 59 s each on 16 vCPUs (AMD EPYC, Intel Xeon).", "rev-vdW-DF2 force constants of an adsorbate by finite differences in our DFT code, 2 runs (82 atoms): 277 to 334 s each on 16 vCPUs (AMD EPYC)."]}